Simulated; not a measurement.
{"formula": "CaNi2O3(O2)", "space_group": "Pmmn", "property": "dielectric response", "method": {"name": "r²SCAN+U (U = 2.4 eV on Ni) finite displacements for the vibrations and the Born charges, by forces and Berry phases, and PBEsol+U (U = 6.2 eV on Ni) perturbation theory for the electronic permittivity, at 0 K, in its magnetic order and averaged over that order's domains", "program": "dft", "known_error": "In our tests on magnetic insulators, nearly all with a U, PBEsol's electronic permittivity on its own structures was typically 17% above the measured one (17 crystals, whose mean errors ran from 5 to 40%), and in CrN, where it stood in as it does here, both permittivities were about 35% above those of one measured film."}, "notes": ["The remaining notes are on the crystal's structure and ground state.", "In our tests on oxides, the gap in r²SCAN with a U missed measured ones by 0.5 eV on average, and was about as often too wide as too narrow.", "r²SCAN+U can choose the wrong magnetic order, or give one to a crystal that really has none."], "caution": "Some of these results are doubtful; see the notes after them.", "structure": {"origin_choice": 2, "cell": {"a": 3.633, "b": 10.413, "c": 5.433}, "sites": [["Ca", "2a", 0.25, 0.25, 0.0584], ["Ni", "4e", 0.25, 0.6002, 0.5134], ["O", "2b", 0.25, 0.75, 0.6811], ["O", "4e", 0.25, 0.068, 0.3955], ["O", "4e", 0.25, 0.6792, 0.1881]], "relaxed_in": "r²SCAN+U (U = 2.4 eV on Ni)", "starting_structure": "a calculated one from the Alexandria database"}, "values": {"static_permittivity": null, "electronic_permittivity": null, "ionic_permittivity": null, "refractive_index": null, "principal_refractive_indices": null, "birefringence": null, "reflectance_below_the_gap": null, "electronic_polarisability_Å3_per_formula_unit": null, "static_permittivity_tensor": null, "electronic_permittivity_tensor": null, "born_charges_e": null, "infrared_active_frequencies_cm-1": null, "permittivity_that_each_adds": null, "other_optical_frequencies_cm-1": null, "highest_polar_longitudinal_frequency_cm-1": null}, "ground_state": {"method": "r²SCAN+U", "program": "dft", "energy_above_hull_meV_per_atom": 124, "magnetic_order": "antiferromagnetic"}, "notes_on_the_results": {"notes": ["Perturbation theory here doesn't take r²SCAN with spin, so the electronic permittivity is PBEsol+U's, on the same structure. HSE06 gave no electronic permittivity. The response to a field didn't converge with the k-points of our usual mesh, and no finer one was run. So PBEsol stood in for HSE06, with a U of 6.2 eV on Ni. In our tests PBEsol+U's value was 8 to 34% above HSE06's in seven magnets, and 81% in one with a narrow gap, so it doesn't compare well with another crystal's in HSE06.", "The numbers that follow are only as calculated, and are too unsure to count as results. In PBEsol+U the gap is only 0.06 eV, under our limit of 0.1 eV, below which the response to a field may not be converged. The response to a field didn't converge with the k-points of our usual mesh, and a run on a finer one gave no result. The DFT code puts the error of ε∞ at 4.5.", "Electronic permittivity ε∞, with the ions held: 41.57 along a, 9.45 along b and 5.18 along c, with a mean of 18.73. Well below the gap and above the vibrations, the mean gives a refractive index of 4.328, and the birefringence is 4.173.", "Born charges in e, as means over directions: Ca +2.62 (principal values +1.74, +2.79 and +3.32), Ni +2.87 (principal values +0.97, +3.10 and +4.54), O1 −1.47 (principal values −2.61, −1.12 and −0.69), O2 −2.33 (principal values −4.28, −2.01 and −0.69), O3 −1.12 (principal values −1.40, −1.31 and −0.63).", "Static permittivity, with the ions free and the cell held: 50.6 along a, 13.0 along b and 8.58 along c, with a mean of 24.0. Of the 5.31 that the ions add to the mean permittivity, 1.89 comes from the vibration at 491 cm⁻¹ (kinetic energy 77% O and 22% Ni), 0.92 from that at 300 cm⁻¹ (60% O and 40% Ca) and 0.45 from that at 253 cm⁻¹ (45% Ca, 37% Ni and 19% O). The lowest vibration that adds 0.1 or more is at 94 cm⁻¹ (47% Ni, 42% O and 12% Ca), and adds 0.16. The polar vibrations' mean frequency, weighted by what each adds and taken over inverse squares, is 265 cm⁻¹.", "Optical vibrations at Γ, without the longitudinal shift, run from 90 to 837 cm⁻¹, and number 45. The lowest optical vibration's kinetic energy is 45% Ni, 28% Ca and 27% O, and the highest one's 100% O. With the field that a long polar wave brings, the highest frequency in any direction is 837 cm⁻¹.", "A comparison in PBEsol, with a U of 6.2 eV on Ni, on the crystal relaxed again, gave no result. In PBEsol+U the crystal has no gap, so it screens a steady field completely. That relaxation, and any run in PBEsol with phonons or Berry phases, count in this record's times, but not in its values."]}, "run_times": {"this_property": ["r²SCAN+U finite-difference Γ-point phonons with their ground state (32 atoms, 96 k-points, spin-polarised): 2.3 h on 16 vCPUs (AMD EPYC).", "r²SCAN+U single point with Berry-phase polarisation, 27 runs (32 atoms, 144 k-points, spin-polarised): 4.9 to 13 min each on 16 vCPUs (AMD EPYC), summing to 4.7 h.", "HSE06 single point (32 atoms, 24 k-points, spin-polarised): 15 min on 16 vCPUs (AMD EPYC).", "HSE06 DFPT permittivity and Born charges with their ground state (32 atoms, 24 k-points, spin-polarised): 2.5 h on 32 vCPUs (AMD EPYC).", "PBEsol+U single point, 2 runs (32 atoms, 30 k-points, spin-polarised): 24 to 30 s each on 4 vCPUs (AMD EPYC).", "PBEsol+U single point, 2 runs (32 atoms, 240 k-points, spin-polarised): 40 to 46 s each on 16 vCPUs (AMD EPYC).", "PBEsol+U search for the lowest filling of the orbitals (32 atoms, 9 k-points, spin-polarised, light settings): 2.0 min on 4 vCPUs (AMD EPYC).", "PBEsol+U single point with band energies, 5 runs (32 atoms, 240 k-points, spin-polarised): from 40 s (bands at 13 k-points) to 91 s (bands at 171 k-points) on 16 vCPUs (AMD EPYC), summing to 5.7 min.", "PBEsol+U DFPT permittivity and Born charges with their ground state, 2 runs (32 atoms, spin-polarised): 33 min (96 k-points, 768-point k-mesh for the field's response in a reduced basis) and 2.3 h (384 k-points) on 32 vCPUs.", "PBEsol+U relaxation (32 atoms, 96 k-points, spin-polarised, 7 steps): 46 s on 16 vCPUs (AMD EPYC).", "Together these used 291 vCPU-hours."]}}